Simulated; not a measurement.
{"series": "A molecule breaks one of a surface atom's bonds (the proton's relay: none; the surface: Ge(111), with one H on each top Ge atom; the site: 1; the bond: to *Ge (a back bond); the atom's end groups: HF₂; the atom's bonds to the solid: 1; the added atom: Si)", "what_changes": "the etchant", "about": "These values are gathered from the members' own records, and the series may have further members that aren't given here. A pair of members is compared in the methods that have both. The methods disagree on it if two put it in opposite orders, each by more than any stated margin, and it's otherwise too close to tell if one is within that margin. Signs are counted likewise. A percentage is null where the mean size is within the margin. Agreement between methods doesn't show that they're right.", "quantities": [{"quantity": "the barrier from the lowest earlier minimum on the surface to the saddle, in eV", "methods_and_checks": ["Plane-wave PAW DFT on slabs in VASP 6.6.1, with no zero-point terms. A learned potential proposed the structures, r²SCAN+rVV10 converged them, and any other method is a single point on those. Where 17 saddles from the same search were set against experiments, mostly for small molecules on silicon and metals, r²SCAN+rVV10's energy from the gas was off by 0.38 eV on average (70% of their mean size), and too low in 16. Against seven measured activation energies of eliminations from silanes, halodisilanes and germanes in the gas, r²SCAN+rVV10 with zero-point terms was off by 0.18 eV on average (8%), and missed our mark on the changes between like reactions (0.28 eV off, or about 100% of their mean size). On those molecules ωB97M-V (7%) and CCSD(T) (5%) met our marks. The highest step of one atom's removal didn't predict the measured activation energies of eight whole etches of Si and SiO₂, and missed our mark. Three of those, all by halogens or their atoms, had a stage for which no path to a stable product was found, and the other five were off by 0.8 eV on average (about 80%). These checks, and any counts of repeated searches, are from calculations in our DFT code, another code. The quickest 26 of 28 steps that were searched afresh in both codes had the same sort of outcome, though in one a search found only a part of the path. Their r²SCAN+rVV10 barriers and other energies differed by a mean 0.018 eV (under 2%), and by at most 0.05 eV but for two reaction energies (0.13 and 0.28 eV), whose searches probably found different products. The other 2 weren't compared. RPBE has no dispersion term, so can put a state that dispersion binds, as it does a large adsorbed molecule, far too high. The methods' agreement is therefore also counted without it. A value “on a cluster” is a hybrid's on the slab, corrected to the named method on a cluster that is cut from it, and so isn't independent of that hybrid's."], "members": [{"member": "HCl", "r²SCAN+rVV10": 1.21, "CCSD(T) on a cluster": 1.65, "HSE06-D3(BJ)": 1.39, "rev-vdW-DF2": 1.19, "RPBE": 1.51, "ωB97M-V on a cluster": 1.56}, {"member": "HF", "r²SCAN+rVV10": 1.28, "CCSD(T) on a cluster": 1.67, "HSE06-D3(BJ)": 1.48, "rev-vdW-DF2": 1.26, "RPBE": 1.41, "ωB97M-V on a cluster": 1.51}, {"member": "H₂O", "r²SCAN+rVV10": 1.1, "CCSD(T) on a cluster": 1.24, "HSE06-D3(BJ)": 1.15, "rev-vdW-DF2": 1.01, "RPBE": 1.01, "ωB97M-V on a cluster": 1.23}], "agreement": {"margin": 0.03, "all methods but CCSD(T) on a cluster and RPBE and ωB97M-V on a cluster": {"on_each_member's_sign": {"agree": 3, "disagree": 0}, "on_each_pair's_order": {"agree": 3, "disagree": 0}}, "all methods": {"on_each_member's_sign": {"agree": 3, "disagree": 0}, "on_each_pair's_order": {"agree": 2, "disagree": 1}}, "HSE06-D3(BJ) against r²SCAN+rVV10": {"on_each_member's_sign": {"agree": 3, "disagree": 0}, "on_each_pair's_order": {"agree": 3, "disagree": 0}, "mean_difference": 0.143, "mean_absolute_difference_as_percent_of_the_mean_size": 12.0, "mean_absolute_difference_in_changes_between_members_as_percent_of_their_mean_size": 83.3}, "rev-vdW-DF2 against r²SCAN+rVV10": {"on_each_member's_sign": {"agree": 3, "disagree": 0}, "on_each_pair's_order": {"agree": 3, "disagree": 0}, "mean_difference": -0.0433, "mean_absolute_difference_as_percent_of_the_mean_size": 3.6, "mean_absolute_difference_in_changes_between_members_as_percent_of_their_mean_size": 38.9}, "CCSD(T) on a cluster against r²SCAN+rVV10": {"on_each_member's_sign": {"agree": 3, "disagree": 0}, "on_each_pair's_order": {"agree": 2, "disagree": 0, "too_close_to_tell": 1}, "mean_difference": 0.323, "mean_absolute_difference_as_percent_of_the_mean_size": 27.0, "mean_absolute_difference_in_changes_between_members_as_percent_of_their_mean_size": 166.7}, "RPBE against r²SCAN+rVV10": {"on_each_member's_sign": {"agree": 3, "disagree": 0}, "on_each_pair's_order": {"agree": 2, "disagree": 1}, "mean_difference": 0.113, "mean_absolute_difference_as_percent_of_the_mean_size": 14.5, "mean_absolute_difference_in_changes_between_members_as_percent_of_their_mean_size": 216.7}, "ωB97M-V on a cluster against r²SCAN+rVV10": {"on_each_member's_sign": {"agree": 3, "disagree": 0}, "on_each_pair's_order": {"agree": 2, "disagree": 1}, "mean_difference": 0.237, "mean_absolute_difference_as_percent_of_the_mean_size": 19.8, "mean_absolute_difference_in_changes_between_members_as_percent_of_their_mean_size": 122.2}}}, {"quantity": "the largest rise on the whole way from the reactants to the products, any desorption included, in eV", "methods_and_checks": ["Plane-wave PAW DFT on slabs in VASP 6.6.1, with no zero-point terms. A learned potential proposed the structures, r²SCAN+rVV10 converged them, and any other method is a single point on those. Where 17 saddles from the same search were set against experiments, mostly for small molecules on silicon and metals, r²SCAN+rVV10's energy from the gas was off by 0.38 eV on average (70% of their mean size), and too low in 16. Against seven measured activation energies of eliminations from silanes, halodisilanes and germanes in the gas, r²SCAN+rVV10 with zero-point terms was off by 0.18 eV on average (8%), and missed our mark on the changes between like reactions (0.28 eV off, or about 100% of their mean size). On those molecules ωB97M-V (7%) and CCSD(T) (5%) met our marks. The highest step of one atom's removal didn't predict the measured activation energies of eight whole etches of Si and SiO₂, and missed our mark. Three of those, all by halogens or their atoms, had a stage for which no path to a stable product was found, and the other five were off by 0.8 eV on average (about 80%). These checks, and any counts of repeated searches, are from calculations in our DFT code, another code. The quickest 26 of 28 steps that were searched afresh in both codes had the same sort of outcome, though in one a search found only a part of the path. Their r²SCAN+rVV10 barriers and other energies differed by a mean 0.018 eV (under 2%), and by at most 0.05 eV but for two reaction energies (0.13 and 0.28 eV), whose searches probably found different products. The other 2 weren't compared. RPBE has no dispersion term, so can put a state that dispersion binds, as it does a large adsorbed molecule, far too high. The methods' agreement is therefore also counted without it. A value “on a cluster” is a hybrid's on the slab, corrected to the named method on a cluster that is cut from it, and so isn't independent of that hybrid's."], "members": [{"member": "HCl", "r²SCAN+rVV10": 1.21, "CCSD(T) on a cluster": 1.65, "HSE06-D3(BJ)": 1.39, "rev-vdW-DF2": 1.19, "RPBE": 1.51, "ωB97M-V on a cluster": 1.56}, {"member": "HF", "r²SCAN+rVV10": 1.28, "CCSD(T) on a cluster": 1.67, "HSE06-D3(BJ)": 1.48, "rev-vdW-DF2": 1.26, "RPBE": 1.41, "ωB97M-V on a cluster": 1.51}, {"member": "H₂O", "r²SCAN+rVV10": 1.1, "CCSD(T) on a cluster": 1.24, "HSE06-D3(BJ)": 1.15, "rev-vdW-DF2": 1.01, "RPBE": 1.18, "ωB97M-V on a cluster": 1.23}], "agreement": {"margin": 0.03, "all methods but CCSD(T) on a cluster and RPBE and ωB97M-V on a cluster": {"on_each_member's_sign": {"agree": 3, "disagree": 0}, "on_each_pair's_order": {"agree": 3, "disagree": 0}}, "all methods": {"on_each_member's_sign": {"agree": 3, "disagree": 0}, "on_each_pair's_order": {"agree": 2, "disagree": 1}}, "HSE06-D3(BJ) against r²SCAN+rVV10": {"on_each_member's_sign": {"agree": 3, "disagree": 0}, "on_each_pair's_order": {"agree": 3, "disagree": 0}, "mean_difference": 0.143, "mean_absolute_difference_as_percent_of_the_mean_size": 12.0, "mean_absolute_difference_in_changes_between_members_as_percent_of_their_mean_size": 83.3}, "rev-vdW-DF2 against r²SCAN+rVV10": {"on_each_member's_sign": {"agree": 3, "disagree": 0}, "on_each_pair's_order": {"agree": 3, "disagree": 0}, "mean_difference": -0.0433, "mean_absolute_difference_as_percent_of_the_mean_size": 3.6, "mean_absolute_difference_in_changes_between_members_as_percent_of_their_mean_size": 38.9}, "CCSD(T) on a cluster against r²SCAN+rVV10": {"on_each_member's_sign": {"agree": 3, "disagree": 0}, "on_each_pair's_order": {"agree": 2, "disagree": 0, "too_close_to_tell": 1}, "mean_difference": 0.323, "mean_absolute_difference_as_percent_of_the_mean_size": 27.0, "mean_absolute_difference_in_changes_between_members_as_percent_of_their_mean_size": 166.7}, "RPBE against r²SCAN+rVV10": {"on_each_member's_sign": {"agree": 3, "disagree": 0}, "on_each_pair's_order": {"agree": 2, "disagree": 1}, "mean_difference": 0.17, "mean_absolute_difference_as_percent_of_the_mean_size": 14.2, "mean_absolute_difference_in_changes_between_members_as_percent_of_their_mean_size": 122.2}, "ωB97M-V on a cluster against r²SCAN+rVV10": {"on_each_member's_sign": {"agree": 3, "disagree": 0}, "on_each_pair's_order": {"agree": 2, "disagree": 1}, "mean_difference": 0.237, "mean_absolute_difference_as_percent_of_the_mean_size": 19.8, "mean_absolute_difference_in_changes_between_members_as_percent_of_their_mean_size": 122.2}}}, {"quantity": "the saddle's energy from the gas, in eV", "methods_and_checks": ["Plane-wave PAW DFT on slabs in VASP 6.6.1, with no zero-point terms. A learned potential proposed the structures, r²SCAN+rVV10 converged them, and any other method is a single point on those. Where 17 saddles from the same search were set against experiments, mostly for small molecules on silicon and metals, r²SCAN+rVV10's energy from the gas was off by 0.38 eV on average (70% of their mean size), and too low in 16. Against seven measured activation energies of eliminations from silanes, halodisilanes and germanes in the gas, r²SCAN+rVV10 with zero-point terms was off by 0.18 eV on average (8%), and missed our mark on the changes between like reactions (0.28 eV off, or about 100% of their mean size). On those molecules ωB97M-V (7%) and CCSD(T) (5%) met our marks. The highest step of one atom's removal didn't predict the measured activation energies of eight whole etches of Si and SiO₂, and missed our mark. Three of those, all by halogens or their atoms, had a stage for which no path to a stable product was found, and the other five were off by 0.8 eV on average (about 80%). These checks, and any counts of repeated searches, are from calculations in our DFT code, another code. The quickest 26 of 28 steps that were searched afresh in both codes had the same sort of outcome, though in one a search found only a part of the path. Their r²SCAN+rVV10 barriers and other energies differed by a mean 0.018 eV (under 2%), and by at most 0.05 eV but for two reaction energies (0.13 and 0.28 eV), whose searches probably found different products. The other 2 weren't compared. RPBE has no dispersion term, so can put a state that dispersion binds, as it does a large adsorbed molecule, far too high. The methods' agreement is therefore also counted without it. A value “on a cluster” is a hybrid's on the slab, corrected to the named method on a cluster that is cut from it, and so isn't independent of that hybrid's."], "members": [{"member": "HCl", "r²SCAN+rVV10": 1.02, "CCSD(T) on a cluster": 1.45, "HSE06-D3(BJ)": 1.16, "rev-vdW-DF2": 1.0, "RPBE": 1.53, "ωB97M-V on a cluster": 1.35}, {"member": "HF", "r²SCAN+rVV10": 1.01, "CCSD(T) on a cluster": 1.46, "HSE06-D3(BJ)": 1.25, "rev-vdW-DF2": 1.03, "RPBE": 1.4, "ωB97M-V on a cluster": 1.29}, {"member": "H₂O", "r²SCAN+rVV10": 0.82, "CCSD(T) on a cluster": 1.06, "HSE06-D3(BJ)": 0.94, "rev-vdW-DF2": 0.79, "RPBE": 1.18, "ωB97M-V on a cluster": 0.98}], "agreement": {"margin": 0.03, "all methods but CCSD(T) on a cluster and RPBE and ωB97M-V on a cluster": {"on_each_member's_sign": {"agree": 3, "disagree": 0}, "on_each_pair's_order": {"agree": 2, "disagree": 0, "too_close_to_tell": 1}}, "all methods": {"on_each_member's_sign": {"agree": 3, "disagree": 0}, "on_each_pair's_order": {"agree": 2, "disagree": 1}}, "HSE06-D3(BJ) against r²SCAN+rVV10": {"on_each_member's_sign": {"agree": 3, "disagree": 0}, "on_each_pair's_order": {"agree": 2, "disagree": 0, "too_close_to_tell": 1}, "mean_difference": 0.167, "mean_absolute_difference_as_percent_of_the_mean_size": 17.5, "mean_absolute_difference_in_changes_between_members_as_percent_of_their_mean_size": 60.0}, "rev-vdW-DF2 against r²SCAN+rVV10": {"on_each_member's_sign": {"agree": 3, "disagree": 0}, "on_each_pair's_order": {"agree": 2, "disagree": 0, "too_close_to_tell": 1}, "mean_difference": -0.01, "mean_absolute_difference_as_percent_of_the_mean_size": 2.5, "mean_absolute_difference_in_changes_between_members_as_percent_of_their_mean_size": 25.0}, "CCSD(T) on a cluster against r²SCAN+rVV10": {"on_each_member's_sign": {"agree": 3, "disagree": 0}, "on_each_pair's_order": {"agree": 2, "disagree": 0, "too_close_to_tell": 1}, "mean_difference": 0.373, "mean_absolute_difference_as_percent_of_the_mean_size": 39.3, "mean_absolute_difference_in_changes_between_members_as_percent_of_their_mean_size": 105.0}, "RPBE against r²SCAN+rVV10": {"on_each_member's_sign": {"agree": 3, "disagree": 0}, "on_each_pair's_order": {"agree": 2, "disagree": 0, "too_close_to_tell": 1}, "mean_difference": 0.42, "mean_absolute_difference_as_percent_of_the_mean_size": 44.2, "mean_absolute_difference_in_changes_between_members_as_percent_of_their_mean_size": 75.0}, "ωB97M-V on a cluster against r²SCAN+rVV10": {"on_each_member's_sign": {"agree": 3, "disagree": 0}, "on_each_pair's_order": {"agree": 2, "disagree": 0, "too_close_to_tell": 1}, "mean_difference": 0.257, "mean_absolute_difference_as_percent_of_the_mean_size": 27.0, "mean_absolute_difference_in_changes_between_members_as_percent_of_their_mean_size": 85.0}}}, {"quantity": "the adsorption energy, in eV", "methods_and_checks": ["Plane-wave PAW DFT on slabs in VASP 6.6.1, with no zero-point terms. A learned potential proposed the structures, r²SCAN+rVV10 converged them, and any other method is a single point on those. Where 17 saddles from the same search were set against experiments, mostly for small molecules on silicon and metals, r²SCAN+rVV10's energy from the gas was off by 0.38 eV on average (70% of their mean size), and too low in 16. Against seven measured activation energies of eliminations from silanes, halodisilanes and germanes in the gas, r²SCAN+rVV10 with zero-point terms was off by 0.18 eV on average (8%), and missed our mark on the changes between like reactions (0.28 eV off, or about 100% of their mean size). On those molecules ωB97M-V (7%) and CCSD(T) (5%) met our marks. The highest step of one atom's removal didn't predict the measured activation energies of eight whole etches of Si and SiO₂, and missed our mark. Three of those, all by halogens or their atoms, had a stage for which no path to a stable product was found, and the other five were off by 0.8 eV on average (about 80%). These checks, and any counts of repeated searches, are from calculations in our DFT code, another code. The quickest 26 of 28 steps that were searched afresh in both codes had the same sort of outcome, though in one a search found only a part of the path. Their r²SCAN+rVV10 barriers and other energies differed by a mean 0.018 eV (under 2%), and by at most 0.05 eV but for two reaction energies (0.13 and 0.28 eV), whose searches probably found different products. The other 2 weren't compared. RPBE has no dispersion term, so can put a state that dispersion binds, as it does a large adsorbed molecule, far too high. The methods' agreement is therefore also counted without it. A value “on a cluster” is a hybrid's on the slab, corrected to the named method on a cluster that is cut from it, and so isn't independent of that hybrid's."], "members": [{"member": "HCl", "r²SCAN+rVV10": -0.19, "CCSD(T) on a cluster": -0.2, "HSE06-D3(BJ)": -0.23, "rev-vdW-DF2": -0.19, "RPBE": 0.02, "ωB97M-V on a cluster": -0.21}, {"member": "HF", "r²SCAN+rVV10": -0.27, "CCSD(T) on a cluster": -0.21, "HSE06-D3(BJ)": -0.23, "rev-vdW-DF2": -0.23, "RPBE": -0.01, "ωB97M-V on a cluster": -0.22}, {"member": "H₂O", "r²SCAN+rVV10": -0.28, "CCSD(T) on a cluster": -0.19, "HSE06-D3(BJ)": -0.21, "rev-vdW-DF2": -0.23, "RPBE": 0.17, "ωB97M-V on a cluster": -0.25}], "agreement": {"margin": 0.03, "all methods but CCSD(T) on a cluster and RPBE and ωB97M-V on a cluster": {"on_each_member's_sign": {"agree": 3, "disagree": 0}, "on_each_pair's_order": {"agree": 0, "disagree": 0, "too_close_to_tell": 3}}, "all methods": {"on_each_member's_sign": {"agree": 0, "disagree": 1, "too_close_to_tell": 2}, "on_each_pair's_order": {"agree": 0, "disagree": 1, "too_close_to_tell": 2}}, "HSE06-D3(BJ) against r²SCAN+rVV10": {"on_each_member's_sign": {"agree": 3, "disagree": 0}, "on_each_pair's_order": {"agree": 0, "disagree": 0, "too_close_to_tell": 3}, "mean_difference": 0.0233, "mean_absolute_difference_as_percent_of_the_mean_size": 20.3, "mean_absolute_difference_in_changes_between_members_as_percent_of_their_mean_size": 122.2}, "rev-vdW-DF2 against r²SCAN+rVV10": {"on_each_member's_sign": {"agree": 3, "disagree": 0}, "on_each_pair's_order": {"agree": 2, "disagree": 0, "too_close_to_tell": 1}, "mean_difference": 0.03, "mean_absolute_difference_as_percent_of_the_mean_size": 12.2, "mean_absolute_difference_in_changes_between_members_as_percent_of_their_mean_size": 55.6}, "CCSD(T) on a cluster against r²SCAN+rVV10": {"on_each_member's_sign": {"agree": 3, "disagree": 0}, "on_each_pair's_order": {"agree": 0, "disagree": 0, "too_close_to_tell": 3}, "mean_difference": 0.0467, "mean_absolute_difference_as_percent_of_the_mean_size": 21.6, "mean_absolute_difference_in_changes_between_members_as_percent_of_their_mean_size": 111.1}, "RPBE against r²SCAN+rVV10": {"on_each_member's_sign": {"agree": 0, "disagree": 1, "too_close_to_tell": 2}, "on_each_pair's_order": {"agree": 0, "disagree": 1, "too_close_to_tell": 2}, "mean_difference": 0.307, "mean_absolute_difference_as_percent_of_the_mean_size": 124.3, "mean_absolute_difference_in_changes_between_members_as_percent_of_their_mean_size": 266.7}, "ωB97M-V on a cluster against r²SCAN+rVV10": {"on_each_member's_sign": {"agree": 3, "disagree": 0}, "on_each_pair's_order": {"agree": 1, "disagree": 0, "too_close_to_tell": 2}, "mean_difference": 0.02, "mean_absolute_difference_as_percent_of_the_mean_size": 13.5, "mean_absolute_difference_in_changes_between_members_as_percent_of_their_mean_size": 77.8}}}, {"quantity": "the reaction energy, in eV", "methods_and_checks": ["Plane-wave PAW DFT on slabs in VASP 6.6.1, with no zero-point terms. A learned potential proposed the structures, r²SCAN+rVV10 converged them, and any other method is a single point on those. Where 17 saddles from the same search were set against experiments, mostly for small molecules on silicon and metals, r²SCAN+rVV10's energy from the gas was off by 0.38 eV on average (70% of their mean size), and too low in 16. Against seven measured activation energies of eliminations from silanes, halodisilanes and germanes in the gas, r²SCAN+rVV10 with zero-point terms was off by 0.18 eV on average (8%), and missed our mark on the changes between like reactions (0.28 eV off, or about 100% of their mean size). On those molecules ωB97M-V (7%) and CCSD(T) (5%) met our marks. The highest step of one atom's removal didn't predict the measured activation energies of eight whole etches of Si and SiO₂, and missed our mark. Three of those, all by halogens or their atoms, had a stage for which no path to a stable product was found, and the other five were off by 0.8 eV on average (about 80%). These checks, and any counts of repeated searches, are from calculations in our DFT code, another code. The quickest 26 of 28 steps that were searched afresh in both codes had the same sort of outcome, though in one a search found only a part of the path. Their r²SCAN+rVV10 barriers and other energies differed by a mean 0.018 eV (under 2%), and by at most 0.05 eV but for two reaction energies (0.13 and 0.28 eV), whose searches probably found different products. The other 2 weren't compared. RPBE has no dispersion term, so can put a state that dispersion binds, as it does a large adsorbed molecule, far too high. The methods' agreement is therefore also counted without it. A value “on a cluster” is a hybrid's on the slab, corrected to the named method on a cluster that is cut from it, and so isn't independent of that hybrid's."], "members": [{"member": "HCl", "r²SCAN+rVV10": -0.74, "CCSD(T) on a cluster": -0.68, "HSE06-D3(BJ)": -0.56, "rev-vdW-DF2": -0.62, "RPBE": -0.85, "ωB97M-V on a cluster": -0.69}, {"member": "HF", "r²SCAN+rVV10": -1.3, "CCSD(T) on a cluster": -1.28, "HSE06-D3(BJ)": -1.05, "rev-vdW-DF2": -1.13, "RPBE": -1.34, "ωB97M-V on a cluster": -1.24}, {"member": "H₂O", "r²SCAN+rVV10": -0.9, "CCSD(T) on a cluster": -0.88, "HSE06-D3(BJ)": -0.69, "rev-vdW-DF2": -0.76, "RPBE": -0.93, "ωB97M-V on a cluster": -0.87}], "agreement": {"margin": 0.03, "all methods but CCSD(T) on a cluster and RPBE and ωB97M-V on a cluster": {"on_each_member's_sign": {"agree": 3, "disagree": 0}, "on_each_pair's_order": {"agree": 3, "disagree": 0}}, "all methods": {"on_each_member's_sign": {"agree": 3, "disagree": 0}, "on_each_pair's_order": {"agree": 3, "disagree": 0}}, "HSE06-D3(BJ) against r²SCAN+rVV10": {"on_each_member's_sign": {"agree": 3, "disagree": 0}, "on_each_pair's_order": {"agree": 3, "disagree": 0}, "mean_difference": 0.213, "mean_absolute_difference_as_percent_of_the_mean_size": 21.8, "mean_absolute_difference_in_changes_between_members_as_percent_of_their_mean_size": 12.5}, "rev-vdW-DF2 against r²SCAN+rVV10": {"on_each_member's_sign": {"agree": 3, "disagree": 0}, "on_each_pair's_order": {"agree": 3, "disagree": 0}, "mean_difference": 0.143, "mean_absolute_difference_as_percent_of_the_mean_size": 14.6, "mean_absolute_difference_in_changes_between_members_as_percent_of_their_mean_size": 8.9}, "CCSD(T) on a cluster against r²SCAN+rVV10": {"on_each_member's_sign": {"agree": 3, "disagree": 0}, "on_each_pair's_order": {"agree": 3, "disagree": 0}, "mean_difference": 0.0333, "mean_absolute_difference_as_percent_of_the_mean_size": 3.4, "mean_absolute_difference_in_changes_between_members_as_percent_of_their_mean_size": 7.1}, "RPBE against r²SCAN+rVV10": {"on_each_member's_sign": {"agree": 3, "disagree": 0}, "on_each_pair's_order": {"agree": 3, "disagree": 0}, "mean_difference": -0.06, "mean_absolute_difference_as_percent_of_the_mean_size": 6.1, "mean_absolute_difference_in_changes_between_members_as_percent_of_their_mean_size": 14.3}, "ωB97M-V on a cluster against r²SCAN+rVV10": {"on_each_member's_sign": {"agree": 3, "disagree": 0}, "on_each_pair's_order": {"agree": 3, "disagree": 0}, "mean_difference": 0.0467, "mean_absolute_difference_as_percent_of_the_mean_size": 4.8, "mean_absolute_difference_in_changes_between_members_as_percent_of_their_mean_size": 5.4}}}]}